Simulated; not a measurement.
{"formula": "SrCu2O3", "space_group": "Cmmm", "property": "band gap and magnetic moments under pressure", "method": {"name": "r²SCAN, from cells of slightly less and more volume with the shape and atoms relaxed, at 0 K", "program": "dft", "known_error": "In our tests of r²SCAN on nine mostly stiff crystals without moments, the gap's dE/d ln V was on average 1.0 eV from the measured one and its dE/dP 7 meV per GPa, though a soft crystal's error per GPa can be many times that, and those tests say nothing of a magnet's slopes."}, "notes": ["The remaining notes are on the crystal's structure and ground state.", "The measured crystal that matches it was made under high pressure, and may be only metastable at normal pressure.", "r²SCAN can choose the wrong magnetic order, or give one to a crystal that really has none."], "caution": "Some of these results are doubtful; see the notes after them.", "values": {"gap_slope_with_pressure_meV_per_GPa": 3.5, "gap_slope_with_log_volume_eV": -0.32, "least_direct_gap_slope_with_log_volume_eV": -0.39, "log_moment_slope_with_log_volume": 0.08, "hydrostatic_bulk_modulus_GPa": 89.6}, "structure": {"cell": {"a": 3.919, "b": 11.526, "c": 3.504}, "sites": [["Sr", "2a", 0, 0, 0], ["Cu", "4j", 0, 0.3347, 0.5], ["O", "2c", 0.5, 0, 0.5], ["O", "4j", 0, 0.1704, 0.5]], "relaxed_in": "r²SCAN", "starting_structure": "a measured one from the Crystallography Open Database"}, "ground_state": {"method": "r²SCAN", "program": "dft", "energy_above_hull_meV_per_atom": 8, "band_gap_eV": 1.03, "magnetic_order": "antiferromagnetic"}, "notes_on_the_results": {"notes": ["With 2% less and more volume (steps of 0.02 in ln V), and the shape and atoms relaxed, in the same magnetic order, the pressure changes by +1.87 and −1.72 GPa, which is a bulk modulus of 89.6 GPa. Each 1% of volume changes a by 0.18%, b by 0.11% and c by 0.71%.", "The r²SCAN gap changes by +6 meV when squeezed and by −7 meV when stretched, so dE/d ln V is −0.32 eV and dE/dP is 3.5 meV per GPa.", "The least direct gap changes by +7 meV when squeezed and by −8 meV when stretched, so its dE/d ln V is −0.39 eV and its dE/dP is 4.3 meV per GPa.", "The integral of the spin density's size, which is 0.24 μB per atom, changes by −0.16% when squeezed and by +0.16% when stretched, so d ln m/d ln V is 0.08.", "A slope of under 1 eV in the volume is within the method's error, so even its sign is unsure.", "The remaining notes are on the crystal's structure and ground state.", "Without a U, the gap in r²SCAN of a compound with moments on an open d shell can be several times too narrow."]}, "run_times": {"this_property": ["r²SCAN relaxation in a fixed cell, 7 runs (12 atoms, 245 k-points, spin-polarised): from 13 s (1 step) to 29 s (2 steps) on 16 vCPUs, summing to 2.5 min.", "r²SCAN single point with band energies, 3 runs (12 atoms, 245 k-points, spin-polarised): from 10 s to 17 s (both of those: bands at 47 k-points) on 16 vCPUs, summing to 44 s.", "Together these used 53 vCPU-minutes."]}}